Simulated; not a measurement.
{"formula": "InSb3S6", "space_group": "P2_1/m", "property": "band gap under pressure", "method": {"name": "r²SCAN+rVV10, from cells of slightly less and more volume with the shape and atoms relaxed, at 0 K", "program": "dft", "known_error": "In our tests of r²SCAN on nine mostly stiff crystals without moments, the gap's dE/d ln V was on average 1.0 eV from the measured one and its dE/dP 7 meV per GPa, though a soft crystal's error per GPa can be many times that."}, "notes": ["Its molecules, chains or layers are only weakly bound to one another, so the modulus, and any slope per GPa, is rough.", "The slopes leave out spin–orbit coupling, which can change them.", "The remaining notes are on the crystal's structure and ground state.", "The gap in r²SCAN+rVV10 is typically 20 to 30% too narrow, by our tests."], "caution": "Some of these results are doubtful; see the notes after them.", "values": {"gap_slope_with_pressure_meV_per_GPa": -2.2, "gap_slope_with_log_volume_eV": 0.03, "least_direct_gap_slope_with_log_volume_eV": 1.46, "hydrostatic_bulk_modulus_GPa": 13.6}, "structure": {"cell": {"a": 12.281, "b": 3.746, "c": 12.401, "beta": 104.09}, "sites": [["In", "2e", 0.055, 0.25, 0.2737], ["Sb", "2e", 0.2428, 0.25, 0.5917], ["Sb", "2e", 0.5589, 0.25, 0.1437], ["Sb", "2e", 0.8386, 0.25, 0.9449], ["S", "2e", 0.0228, 0.25, 0.8869], ["S", "2e", 0.2344, 0.25, 0.1989], ["S", "2e", 0.2786, 0.25, 0.8033], ["S", "2e", 0.5981, 0.25, 0.9575], ["S", "2e", 0.6254, 0.25, 0.4225], ["S", "2e", 0.9477, 0.25, 0.5994]], "relaxed_in": "r²SCAN+rVV10", "starting_structure": "a calculated one from the Alexandria database"}, "ground_state": {"method": "r²SCAN+rVV10", "program": "dft", "energy_above_hull_meV_per_atom": 104, "band_gap_eV": 1.3, "band_gap_with_spin_orbit_eV": 1.27, "magnetic_order": "none"}, "notes_on_the_results": {"notes": ["With 2% less and more volume (steps of 0.02 in ln V), and the shape and atoms relaxed, the pressure changes by +0.28 and −0.26 GPa, which is a bulk modulus of 13.6 GPa. Each 1% of volume changes a by 0.50%, b by 0.04% and c by 0.51%, and the angles too.", "The r²SCAN+rVV10 gap changes by −2 meV when squeezed and by −1 meV when stretched, so dE/d ln V is 0.03 eV and dE/dP is −2.2 meV per GPa. The two sides differ, so that slope is rough.", "The least direct gap changes by −32 meV when squeezed and by +27 meV when stretched, so its dE/d ln V is 1.46 eV and its dE/dP is −106.9 meV per GPa.", "Its elastic constants didn't settle whether the structure is mechanically stable, and these results are for it with its symmetry kept.", "A slope of under 1 eV in the volume is within the method's error, so even its sign is unsure."]}, "run_times": {"this_property": ["r²SCAN+rVV10 relaxation in a fixed cell, 9 runs (20 atoms, 72 k-points): from 22 s (3 steps) to 50 s (8 steps) on 16 vCPUs (AMD EPYC), summing to 5.6 min.", "r²SCAN+rVV10 single point with band energies, 3 runs (20 atoms, 18 k-points): from 7 s to 9 s (both of those: bands at 20 k-points) on 16 vCPUs (AMD EPYC), summing to 25 s.", "Together these used 96 vCPU-minutes."]}}